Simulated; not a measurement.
{"formula": "SrZnAsH", "space_group": "P4/nmm", "property": "Bader charges", "method": {"name": "r²SCAN, with Bader's analysis of the density", "program": "our DFT code", "known_error": "In our tests on over 100 crystals, our DFT code's and VASP's mean charges of an element differed by 0.01 e in the median, and by about 0.3 e at most, in perchlorates, where our DFT code's match a calculation with all the electrons."}, "notes": ["A Bader charge is not an oxidation state: in a salt it's usually smaller, and in an alloy it also counts how the atoms share the space.", "Our own script averages the atoms' charges, and gives any maximum of the density on a bond between two like atoms of a non-metal or metalloid to those atoms."], "structure": {"origin_choice": 2, "cell": {"a": 4.105, "c": 8.965}, "sites": [["Sr", "2c", 0.25, 0.25, 0.3462], ["Zn", "2a", 0.75, 0.25, 0], ["As", "2c", 0.25, 0.25, 0.8287], ["H", "2b", 0.75, 0.25, 0.5]], "relaxed_in": "r²SCAN", "starting_structure": "a calculated one, made by putting other elements into a structure from the Materials Project or the Crystallography Open Database and relaxing it with the learned potential PET-OMat"}, "values": {"mean_charges_e": {"Sr": 1.49, "Zn": 0.51, "As": -1.24, "H": -0.75}, "mean_basin_volumes_Å3": {"Sr": 18.9, "Zn": 14.4, "As": 30.1, "H": 12.1}}, "ground_state": {"method": "r²SCAN", "program": "our DFT code", "energy_above_hull_meV_per_atom": 64, "magnetic_order": "none"}, "notes_on_the_results": {"notes": ["The remaining notes are on the crystal's structure and ground state.", "The crystal lies 64 meV per atom above another structure of this formula, one from Alexandria in space group P3m1.", "At its size, the gap in r²SCAN is typically 20 to 40% too narrow, by our tests, and can be under half the real one."]}, "run_times": {"this_property": ["Our DFT code, r²SCAN single point with Bader charges (8 atoms, 294 k-points): 5 s on 4 vCPUs (AMD EPYC)."]}}